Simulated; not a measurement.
{"formula": "TaNbO5", "space_group": "Cc", "property": "lattice thermal conductivity", "of": {"temperature_K": 300}, "method": {"name": "the phonons' Boltzmann equation with three-phonon, four-phonon and isotope scattering, and wave-like tunnelling between branches, on forces from r²SCAN", "program": "The DFT code, phono3py 4.13 and FourPhonon 1.3, with our own scripts for the force constants", "known_error": "In our test of r²SCAN near 300 K on 44 crystals that are bonded in three dimensions, it lay typically 13% above single crystals' measured values and 50% above polycrystals', and one in ten was off by a factor of 2."}, "notes": ["The crystal is taken as perfectly ordered, and any mixing of its elements on one kind of site, as in a solid solution, would usually lower the conductivity, and greatly if their masses differ widely.", "The conductivity is a mean over directions, for the perfect lattice as it is at 0 K, whether or not that survives to this temperature.", "The force constants were fitted to the forces in 142 randomly displaced supercells, with Born charges found by perturbation theory with r²SCAN.", "The strongest bonds set the cubic forces' share, which says little of a loosely held atom.", "The carriers' medians are weighted by the heat that each mode carries, and that of the free path needn't be the product of the other two. These medians follow whichever modes still carry the heat, so more scattering can raise them.", "Branches are counted from the lowest at each wavevector.", "The phonons' mesh has 490 wavevectors, and a listed mode's share of the heat is that of all its equivalent wavevectors together. The modes nearest Γ also stand for the longer waves that the mesh misses, so their shares, and those of the lowest frequencies, depend on the mesh.", "Tunnelling between branches is in the conductivity, and is left out of the shares of the heat and of the medians.", "Wavevectors q are in the reciprocal axes of the conventional cell.", "The values leave out spin–orbit coupling.", "The remaining notes are on the crystal's structure and ground state.", "Another structure of this formula, one from our own calculations in space group P-1, lies 47 meV per atom below the crystal.", "In a wide-gap oxide of Ti, V, Nb, Ta, Mo or W, the gap in r²SCAN is typically 0 to 15% below the measured edge of absorption, by our tests."], "values": {"conductivity_W_per_m_K": 2.9, "conductivity_by_axis_W_per_m_K": {"a": 3.5, "b": 2.6, "c": 2.2}, "principal_conductivities_W_per_m_K": [2.2, 2.6, 3.9], "isotopically_pure_conductivity_W_per_m_K": 2.9, "conductivity_in_100_nm_grains_W_per_m_K": 2.4, "conductivity_by_axis_within_one_100_nm_grain_W_per_m_K": {"a": 2.9, "b": 2.2, "c": 1.8}, "frequency_below_which_heat_is_carried_in_100_nm_grains_cm-1": {"50%": 77, "90%": 252}, "percent_of_heat_by_the_lowest_three_branches_in_100_nm_grains": 54, "lattice_thermal_diffusivity_mm2_per_s": 1.2, "isochoric_heat_capacity_MJ_per_m3_K": 2.39, "heat_carriers": {"median_free_path_nm": 12, "median_speed_km_per_s": 2.6, "median_lifetime_ps": 3.9, "percent_of_heat_capacity_that_carries_half_the_heat": 1.3}, "frequency_below_which_heat_is_carried_cm-1": {"50%": 60, "90%": 218}, "percent_of_heat_by_frequency_cm-1": {"0 to 50": 42, "50 to 100": 32, "100 to 150": 12, "150 to 200": 4, "200 to 250": 3, "250 to 300": 2, "300 to 350": 1, "over 350": 4}, "percent_of_heat_by_branch": {"1": 20, "2": 23, "3": 20, "4": 12, "5": 5, "6": 3, "7 to 42": 18}, "modes_that_carry_the_most_heat": [{"branch": 2, "at": "q = (0, 1/7, 0)", "equivalent_wavevectors": 2, "frequency_cm-1": 21, "speed_km_per_s": 2.8, "lifetime_ps": 70, "percent_of_heat": 3.9}, {"branch": 1, "at": "q = (1/5, 0, 0)", "equivalent_wavevectors": 2, "frequency_cm-1": 25, "speed_km_per_s": 2.7, "lifetime_ps": 64, "percent_of_heat": 3.5}, {"branch": 3, "at": "q = (0, 0, 1/7)", "equivalent_wavevectors": 2, "frequency_cm-1": 38, "speed_km_per_s": 5.1, "lifetime_ps": 20, "percent_of_heat": 3.3}, {"branch": 3, "at": "q = (1/5, 0, −1/7)", "equivalent_wavevectors": 2, "frequency_cm-1": 46, "speed_km_per_s": 5.5, "lifetime_ps": 13, "percent_of_heat": 3.0}, {"branch": 2, "at": "q = (1/5, 0, 0)", "equivalent_wavevectors": 2, "frequency_cm-1": 26, "speed_km_per_s": 2.6, "lifetime_ps": 50, "percent_of_heat": 2.7}, {"branch": 2, "at": "q = (0, 0, 1/7)", "equivalent_wavevectors": 2, "frequency_cm-1": 18, "speed_km_per_s": 3.1, "lifetime_ps": 27, "percent_of_heat": 1.7}, {"branch": 1, "at": "q = (1/5, 0, −1/7)", "equivalent_wavevectors": 2, "frequency_cm-1": 13, "speed_km_per_s": 4.0, "lifetime_ps": 13, "percent_of_heat": 1.6}, {"branch": 1, "at": "q = (0, 1/7, 1/7)", "equivalent_wavevectors": 4, "frequency_cm-1": 26, "speed_km_per_s": 3.0, "lifetime_ps": 14, "percent_of_heat": 1.5}], "heat_capacity_weighted_anharmonic_linewidth_percent_of_frequency": 3.6, "cubic_forces_at_classical_thermal_displacements_percent_of_harmonic": 14, "four_phonon_percent_of_heat_carrying_phonons_scattering": 10, "tunnelling_percent_of_conductivity": 19}, "structure": {"cell": {"a": 8.301, "b": 6.425, "c": 7.726, "beta": 117.77}, "sites": [["Ta", "4a", 0, 0.0145, 0], ["Nb", "4a", 0.0032, 0.4426, 0.3179], ["O", "4a", 0.0026, 0.0965, 0.2367], ["O", "4a", 0.0305, 0.2961, 0.9322], ["O", "4a", 0.2405, 0.4505, 0.3386], ["O", "4a", 0.2679, 0.0347, 0.6163], ["O", "4a", 0.4852, 0.2049, 0.0181]], "relaxed_in": "r²SCAN", "starting_structure": "a calculated one from the Alexandria database"}, "ground_state": {"method": "r²SCAN", "program": "dft", "energy_above_hull_meV_per_atom": 50, "magnetic_order": "none"}, "notes_on_the_results": {"notes": ["The direction of the lowest principal value lies 3° from c.", "The conductivity would be 10% higher without four-phonon scattering, and unchanged in the relaxation-time approximation.", "Our own correction for the longest sound waves, which phono3py's mesh samples poorly, gives 12% of the conductivity.", "The grains' walls are taken to scatter every phonon. The conductivity in grains includes 0.55 W/(m K) of tunnelling, which was calculated again with the walls' scattering added to the modes' widths. The values by axis within one grain include tunnelling.", "Tunnelling isn't calculated again for the mean values without four-phonon scattering and with one isotope of each element, but is held at 0.55 W/(m K).", "By the fitted force constants, the lowest optical mode at Γ is 72 cm⁻¹, moving the atoms mostly along b, with 53% of its kinetic energy on Ta, 35% on Nb and 13% on O; and the lowest mode of the waves that double the cell, at q = (0, 0, 1/2), is 44 cm⁻¹, with 47% of its kinetic energy on Ta, 33% on Nb and 20% on O. A mode can be low because its atoms are heavy, so these shares needn't show which atom is held most loosely.", "A separate calculation of its harmonic spectrum, by frozen waves, found no imaginary mode at its own wavevectors."]}, "run_times": {"this_property": ["Drawing of randomly displaced supercells: 3 s on 4 vCPUs (AMD EPYC).", "r²SCAN single point, 78 runs: from 12 s (42 atoms, 4 k-points) to 28 s (70 atoms, 4 k-points) on 4 vCPUs (AMD EPYC), summing to 28 min.", "r²SCAN single point, 68 runs: from 7 s (56 atoms, 2×2×2 k-mesh) to 17 s (70 atoms, 2×2×2 k-mesh) on 16 vCPUs, summing to 12 min.", "r²SCAN DFPT permittivity and Born charges with their ground state (14 atoms, 60 k-points, further k-points of its own for the field's response): 17 s on 16 vCPUs (AMD EPYC).", "phono3py and FourPhonon, phonon Boltzmann transport with three-phonon scattering and randomly sampled four-phonon processes, after a fit of force constants to given forces (14 atoms, 490 three-phonon q-points): 9.1 min on 16 vCPUs (AMD EPYC).", "Together these used 7.5 vCPU-hours."]}}